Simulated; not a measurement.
{"film": "amorphous In–Ga oxide (In:Ga = 1:1)", "defect": "an oxygen vacancy", "method": "Plane-wave PAW DFT in VASP 6.6.1, with the potentials In_d, Ga_d_GW, Zn, O and H, at 450 eV, in a periodic amorphous cell of about 72 metal atoms, made self-consistent at the one k-point (¼, ¼, ¼). Each run begins with a rough one in PBEsol, which in a charged cell gives a BRMIX warning, as it starts from neutral atoms. Every run is a single point at a structure that r²SCAN relaxed in our DFT code, in a cell that a learned potential had quenched. A defect's structure is a minimum from a search about one site. It needn't be the lowest there, nor its charge the stable one. The cell has one defect for about 100 O, and a uniform background cancels any charge. Its O are matched to the perfect film's by the least movement, which also names any vacant site, and a distance from the defect is from the nearest of that site and its H. r²SCAN and LAK are meta-GGAs, and HSE06 is a screened hybrid. A shift is a core electron's binding energy, as XPS sees it, less its element's mean in the perfect cell. An initial-state shift has no hole, and is that of the depth of r²SCAN's 1s level, for the metals too. A shift with the hole comes from the cost in total energy of taking an electron from one atom's O 1s, In 3d, Ga 2p or Zn 2p shell and out of the cell, while the valence electrons relax, without spin, and the atoms and the other core electrons are held. That cost less the 1s level's depth is set against its mean over eight O, or two atoms of that metal, drawn at random from the perfect cell, and the difference is added to the initial-state shift. A defect's cell is aligned with the perfect one on the levels of the half of the atoms that lie furthest from the defect. The atoms described are any hydroxyl's O, the nearest metal to any H on metal and, where electrons are trapped, the nearby metal or pair of metals whose spheres gain most s electrons in r²SCAN. Beside an H, those must also match the metals that hold the electrons in our DFT code. If that leaves no O or no metal, the most changed one is added, which is that within 4 Å whose 1s level the defect moves most, up or down. In, Ga and Zn count as bonded to O within 2.65, 2.35 and 2.5 Å, and to H within 2.45, 2.2 and 2.25, and H to O within 1.3.", "film's_making": "The film is modelled by 8 cubic, periodic and stoichiometric cells of 180 atoms, with no surface and no hydrogen of their own. A learned potential cooled each from a melt, at 10 K/ps from 1,900 to 700 K, at no pressure. r²SCAN relaxed the cells to zero pressure, though a cube keeps a shear stress of about 1 GPa, and aged them: it put a vacancy (neutral, and +2) or a proton at each O, or a hydride beside each metal atom, relaxed, undid that and relaxed again, and kept any form that was over 0.04 eV lower with no O–O or metal–metal bond. A wider search can still find lower ones. A sputtered or ALD film isn't made so, and its structure may differ.", "known_errors": "An initial-state shift can have the wrong sign beside a defect: in our first 450 or so defects, r²SCAN's hole added 0.4 to 1.0 eV at a hydroxyl, and took 0.3 to 1.0 eV from a metal with trapped electrons, 0.2 ± 0.1 from a hydride's metal and 0.1 ± 0.2 from an O beside a vacancy. Beside a charged defect that was alone, with no free carriers, the shifts would be roughly 0.2 eV higher for each positive charge and lower for each negative one, which can be 100% of them, and that isn't added. The few drawn atoms leave the zero of the shifts with a hole unsure by about 0.04 eV, or 8% of a shift of 0.5 eV. In five defects' cells, a cutoff of 600 eV or four k-points moved r²SCAN's shifts by at most 0.01 eV, or 2% of their mean size. Between gases, such shifts were within about 5% of those of PySCF with all electrons, though each metal had only two or three gases. No larger cell was tried, and no second code has repeated a film.", "lab_check": "Against hydroxyls' measured O 1s shifts in eight crystalline hydroxides and oxyhydroxides, r²SCAN's were 14% (0.16 eV) off on average, mostly too small, which passes our bar of 25%. LAK's and HSE06's were 12% off. In amorphous InGaZnO₄, ZnGa₂O₄ and ZnAl₂O₄, seven separations of O 1s from a metal's line, less the same in that metal's own oxide, were 92% (0.23 eV) off in r²SCAN, which misses that bar, though the sources themselves scatter by 0.1 to 0.3 eV. The shifts of metal–metal bonds in GaSe and InSe had the right sign and were 33% too small, but are too few for a test. No shift at a vacancy or a hydride was checked.", "series": "XPS shifts: oxygen vacancies in amorphous In–Ga oxide (In:Ga = 1:1)", "cell": {"name": "cell 8, site 73", "atoms_with_no_defect": "In36 Ga36 O108", "side_Å": 13.16, "film's_density_g/cm³": 6.02}, "charge": "0", "metals_about_the_vacant_site_in_the_perfect_film": "In2Ga", "atoms_within_4_Å_of_the_defect_or_described_below,_by_their_numbers_in_this_cell,_xyz_in_Å": "the vacant site: 0.00 0.00 0.00; Ga 62: 0.36 -0.29 1.55; In 16: 1.17 -1.11 -1.16; In 12: -2.13 -0.40 -0.63; O 161: -1.00 -1.31 -2.17; O 162: -2.67 0.54 1.11; O 170: -0.50 0.82 2.82; O 166: 2.24 -0.28 2.08; O 106: 1.41 -2.75 0.24; O 89: -1.86 -2.54 0.19; O 96: -1.96 1.61 -1.91; O 99: 0.07 -1.71 2.72; O 95: 3.02 -0.03 -1.38; O 121: 2.38 2.31 0.44; O 176: -0.21 3.28 0.80; In 2: -1.59 2.44 2.19; In 5: -0.42 -3.32 1.54; Ga 64: 2.65 1.51 2.12; In 35: -1.35 3.38 -0.91; Ga 46: 3.21 1.73 -1.10", "atoms": [{"line": "O 1s of atom 161", "is": "the most changed O within 4 Å", "neighbours_(and_how_many_O_each_metal_has)": "Ga at 1.92 Å (5 O), In at 2.11 Å (5 O), In at 2.23 Å (6 O), In at 2.40 Å (4 O)", "from_the_defect_Å": 2.73, "in_the_perfect_film": "Ga at 1.89 Å (5 O), In at 2.16 Å (6 O), In at 2.20 Å (6 O), In at 2.37 Å (5 O)", "moved_from_there_Å": 0.06, "initial-state_shift_in_r²SCAN_eV": 0.8, "of_which_the_change_from_the_perfect_film_eV": 0.23, "shift_with_the_hole_eV": {"r²SCAN": 0.43, "LAK": 0.41, "HSE06": 0.43}}, {"line": "Ga 2p of atom 62", "is": "a metal with a share of the trapped electrons", "neighbours": "O at 1.86, 1.89 and 1.95 Å; nearest metal In at 2.95 Å", "from_the_defect_Å": 1.62, "in_the_perfect_film": "O at 1.83, 1.83, 1.84 and 1.89 Å; nearest metal Ga at 2.93 Å", "moved_from_there_Å": 0.24, "s_electrons_gained_in_r²SCAN": 0.08, "initial-state_shift_in_r²SCAN_eV": 0.25, "of_which_the_change_from_the_perfect_film_eV": 0.33, "shift_with_the_hole_eV": {"r²SCAN": -0.43, "LAK": -0.43, "HSE06": -0.43}}, {"line": "In 3d of atom 16", "is": "a metal with a share of the trapped electrons", "neighbours": "O at 2.08, 2.16, 2.18 and 2.40 Å; nearest metal Ga at 2.95 Å", "from_the_defect_Å": 1.98, "in_the_perfect_film": "O at 2.05, 2.11, 2.13, 2.15 and 2.37 Å; nearest metal In at 3.26 Å", "moved_from_there_Å": 0.16, "s_electrons_gained_in_r²SCAN": 0.07, "initial-state_shift_in_r²SCAN_eV": 0.67, "of_which_the_change_from_the_perfect_film_eV": 0.38, "shift_with_the_hole_eV": {"r²SCAN": 0.15, "LAK": 0.14, "HSE06": 0.16}}], "other_atoms_within_4_Å": {"columns": "the atom (and its neighbours), its distance from the defect in Å, its initial-state shift in r²SCAN, and the change in that from the perfect film, in eV", "rows": ["In 12 (5 O, was 6 O) 2.25 0.66 0.51", "O 162 (In2Ga) 2.94 0.04 0.22", "O 170 (InGa2) 2.98 -0.03 -0.05", "O 166 (In2Ga2, was InGa2) 3.07 0.41 -0.02", "O 106 (In4, was In3) 3.10 -0.25 0.04", "O 89 (In4) 3.15 0.54 0.10", "O 96 (In3Ga) 3.18 0.69 0.07", "O 99 (In2Ga) 3.22 -0.34 -0.06", "O 95 (InGa2) 3.33 -0.04 0.01", "O 121 (InGa2) 3.35 0.33 -0.02", "O 176 (In3) 3.38 -0.28 0.02", "In 2 (6 O) 3.64 0.25 0.04", "In 5 (5 O) 3.69 -0.01 0.03", "Ga 64 (4 O) 3.71 -0.07 0.00", "In 35 (5 O) 3.76 -0.11 0.00", "Ga 46 (4 O) 3.81 0.18 0.00"]}, "initial-state_shifts_in_r²SCAN_of_the_cell's_107_O": {"mean_change_from_the_perfect_film_of_the_11_within_4_Å_eV": 0.05, "greatest_eV": {"here": 0.91, "at_the_same_sites_in_the_perfect_film": 0.91}, "number_over_+0.8_eV": {"here": 2, "at_the_same_sites_in_the_perfect_film": 3}}, "mean_seconds_for_one_hole_on_16_vCPUs,_with_the_last_two_starting_from_r²SCAN's_orbitals": {"the start in PBEsol": 299, "r²SCAN": 458, "LAK": 610, "HSE06": 3189}, "run_times": ["r²SCAN ground state, with core levels and field gradients, in VASP, 2 runs (179 to 180 atoms): 538 to 702 s each on 16 vCPUs (AMD EPYC, Intel Xeon).", "single points with a core hole in r²SCAN, then LAK, then HSE06, in VASP, 3 runs (179 atoms): 3,985 to 5,013 s each on 16 vCPUs (AMD EPYC).", "LAK ground state, with core levels and field gradients, in VASP (179 atoms): 1,549 s on 16 vCPUs (Intel Xeon).", "HSE06 ground state, with core levels and field gradients, in VASP (179 atoms): 3,141 s on 16 vCPUs (AMD EPYC)."]}